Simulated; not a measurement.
{"formula": "LaWBO6", "space_group": "P2_1", "property": "large polarons", "method": {"name": "r²SCAN, by Fröhlich's model and Feynman's solution of it, from the band masses, the Born charges and the vibrations at Γ", "program": "dft", "known_error": "In our tests on six simple semiconductors and halides, the electrons' coupling lay within 20% of the value that follows from measurements in five (listed by Devreese, arXiv:cond-mat/0004497) and was half of it in CuCl (whose measured phonon we took from memory), and holes, edges of d or f bands and compounds of Pb, Bi or Po weren't tested."}, "notes": ["Spin–orbit coupling is left out. Where an edge is made of the levels of W, other than s levels, it can change that carrier's mass severalfold, and the other values change with the mass.", "Masses are in electron masses, at the polar phonons' energy from each band edge, and α is the Fröhlich coupling. The model leaves out short-range forces, which can trap a carrier whatever its α.", "Here k is in the reciprocal vectors of the cell that is given.", "The remaining notes are on the crystal's structure and ground state.", "In a wide-gap oxide of Ti, V, Nb, Ta, Mo or W, the gap in r²SCAN is typically 0 to 15% below the measured edge of absorption, by our tests."], "values": {"electron_frohlich_coupling": null, "electron_polaron_binding_meV": null, "electron_polaron_mass_m_e": null, "hole_frohlich_coupling": 6.27, "hole_polaron_binding_meV": null, "hole_polaron_mass_m_e": null, "mean_longitudinal_polar_phonon_meV": 51}, "structure": {"cell": {"a": 6.033, "b": 4.103, "c": 9.465, "beta": 99.82}, "sites": [["La", "2a", 0.1425, 0, 0.1981], ["W", "2a", 0.2878, 0.9366, 0.6449], ["B", "2a", 0.3838, 0.4169, 0.0015], ["O", "2a", 0.0596, 0.0123, 0.7455], ["O", "2a", 0.1756, 0.5175, 0.0043], ["O", "2a", 0.2322, 0.0145, 0.4586], ["O", "2a", 0.2812, 0.5054, 0.6591], ["O", "2a", 0.4273, 0.5183, 0.2691], ["O", "2a", 0.436, 0.0917, 0.0331]], "relaxed_in": "r²SCAN", "starting_structure": "a calculated one from the Materials Project"}, "ground_state": {"method": "r²SCAN", "program": "dft", "energy_above_hull_meV_per_atom": 3, "magnetic_order": "none"}, "notes_on_the_results": {"notes": ["ε∞ is 3.77 and ε₀ is 13.7, and 1/ε∞ − 1/ε₀, as a mean over directions, is 0.192. The longitudinal polar modes that screen most lie between 18 and 149 meV. One mean stands for them only roughly.", "Electrons, at a point near k = (0.04, 0, 0.14): by our interpolation, one of their bands is flat, or curves the other way, in some direction, so no mass is given, and the model isn't applied.", "Holes, at the zone-boundary point k = (0.5, 0.5, −0.5): the conductivity mass is 3.5, and α uses ⟨√m⟩² = 3.4, over 2 bands. Summed over the polar modes, α is 6.27, and with a mean phonon of 51 meV the length √(ħ/2mω) is 4.7 Å. The polaron is bound by 361 meV, and its mass is 37. With the band's anisotropy, the coupling adds to the polaron's mass, to first order, as α = 7.37 would in a round band. The bands' mixing, which is left out, would make the polaron heavier. By direction and band, the masses run from about 1.1 to 10 or more, so one mass stands for them only roughly. The polaron's binding and mass count as no value, since so strongly coupled a carrier may well trap itself and hop, which a large polaron's model doesn't describe.", "Each band within 0.12 eV of an edge is calculated out to 0.4 Å⁻¹ from it, and interpolated smoothly between the calculated directions. The conductivity mass is from the carriers' mean squared speed in those bands, by Boltzmann's weights. Their kT is set to two fifths of the phonons' energy, so that a parabolic band's current would be carried at that energy.", "For the coupling and the range of masses, a band is taken as a parabola in each direction, which understates α and the polaron's mass where it flattens further out. Where it doesn't reach the phonons' energy, the parabola is fitted where it comes nearest to that, and is rough. In the coupling, a split-off band counts by its Boltzmann factor at 300 K, or is left out if it's over 0.04 eV away and flat in some direction. A polaron's mass is the conductivity mass times the factor that Feynman's whole solution gives for the ellipsoid that best fits its band."]}, "run_times": {"this_property": ["r²SCAN DFPT Γ-point phonons, permittivity and Born charges with their ground state (18 atoms, 48 k-points, further k-points of its own for the field's response): 65 s on 16 vCPUs (Intel Xeon).", "r²SCAN single point with band energies, 2 runs (18 atoms, 48 k-points): 19 s (bands at 105 k-points) and 27 s (bands at 196 k-points) on 16 vCPUs (Intel Xeon).", "r²SCAN single point with band energies, 3 runs (18 atoms, 48 k-points): from 34 s (bands at 6 k-points) to 60 s (bands at 30 k-points) on 4 vCPUs (Intel Xeon), summing to 2.5 min.", "r²SCAN single point with band energies (18 atoms, 48 k-points, bands at 197 k-points): 4.2 min on 4 vCPUs (Intel Xeon).", "Together these used 57 vCPU-minutes."]}}